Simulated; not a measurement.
{"formula": "TaVO4", "space_group": "P2/c", "property": "altermagnetism and spin splitting", "method": {"name": "r²SCAN+U (U = 1 eV on V)", "program": "dft", "known_error": "Its classing of a given order agreed with a second analysis for all 137 antiferromagnets in our tests, so it is as sure as the calculated order and structure."}, "notes": ["The values leave out spin–orbit coupling.", "The remaining notes are on the crystal's structure and ground state.", "In our tests on oxides, the gap in r²SCAN with a U missed measured ones by 0.5 eV on average, and was about as often too wide as too narrow.", "r²SCAN+U can choose the wrong magnetic order, or give one to a crystal that really has none."], "structure": {"cell": {"a": 4.642, "b": 5.591, "c": 5.062, "beta": 91.29}, "sites": [["Ta", "2e", 0, 0.1758, 0.25], ["V", "2f", 0.5, 0.6532, 0.25], ["O", "4g", 0.224, 0.1158, 0.5813], ["O", "4g", 0.2688, 0.3832, 0.091]], "relaxed_in": "r²SCAN+U (U = 1 eV on V)", "starting_structure": "a calculated one from the Alexandria database"}, "values": {"is_altermagnet": false, "largest_spin_moment_within_a_sphere_μB": 1.53}, "ground_state": {"method": "r²SCAN+U", "program": "dft", "energy_above_hull_meV_per_atom": 0, "magnetic_order": "antiferromagnetic"}, "notes_on_the_results": {"notes": ["In the calculated order, spins are opposed in all of the V–V pairs at 3.06 Å. The real crystal's pattern can be another.", "It isn't an altermagnet, since a translation takes one spin's atoms to the other's, which makes the two spins' bands the same at every k-point. None of the orders that were searched is one."]}}